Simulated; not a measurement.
{"formula": "Ni(H2PO2)2·6H2O", "space_group": "C2/c", "property": "band gap", "method": {"name": "HSE06, without phonons or spin–orbit coupling", "program": "dft", "known_error": "In our tests on 44 magnetic insulators of 3d metals, HSE06 missed the measured gap, mostly an edge of absorption, by 0.7 eV on average, and was usually too wide."}, "notes": ["Excitations within a partly filled d shell can absorb light far below this gap.", "The remaining notes are on the crystal's structure and ground state.", "r²SCAN+rVV10 can choose the wrong magnetic order, or give one to a crystal that really has none."], "caution": "The crystal's structure or ground state is in some doubt; see the notes after the results.", "values": {"band_gap_eV": 6.28, "gap_type": "direct", "valence_top_at": "Γ", "conduction_bottom_at": "Γ", "least_direct_gap_eV": 6.28}, "structure": {"cell": {"a": 9.952, "b": 10.017, "c": 9.985, "beta": 94.14}, "sites": [["Ni", "4e", 0, 0.2225, 0.25], ["H", "8f", 0.0372, 0.176, 0.0023], ["H", "8f", 0.0525, 0.4851, 0.1926], ["H", "8f", 0.0592, 0.0329, 0.8113], ["H", "8f", 0.075, 0.2901, 0.5002], ["H", "8f", 0.128, 0.3913, 0.9324], ["H", "8f", 0.2178, 0.0453, 0.6056], ["H", "8f", 0.2546, 0.2825, 0.1831], ["H", "8f", 0.2585, 0.1723, 0.3013], ["P", "8f", 0.2237, 0.4765, -0.0021], ["O", "4e", 0, 0.0209, 0.25], ["O", "4e", 0, 0.4283, 0.25], ["O", "8f", 0.0412, 0.2092, 0.453], ["O", "8f", 0.1482, 0.4261, 0.5828], ["O", "8f", 0.1711, 0.1087, 0.9237], ["O", "8f", 0.2023, 0.2152, 0.2286]], "relaxed_in": "r²SCAN+rVV10", "starting_structure": "a measured one from the Crystallography Open Database"}, "ground_state": {"method": "r²SCAN+rVV10", "program": "dft", "energy_above_hull_meV_per_atom": 49, "band_gap_eV": 3.62, "magnetic_order": "ferromagnetic", "kind_of_order_is_decided_in_this_method": false}, "notes_on_the_results": {"notes": ["Both edges belong to the minority spin.", "The remaining notes are on the crystal's structure and ground state.", "Its volume ends 7% smaller than in the measured structure from which it began. The calculation leaves out thermal and zero-point expansion.", "The magnetic order is undecided, since the lowest states are too close to rank with confidence.", "The gap depends on the order: in r²SCAN+rVV10 and on the same k-points, another state, with opposed spins and no net moment, has a gap that is 0.11 eV wider."]}, "run_times": {"this_property": ["HSE06 single point with band energies (58 atoms, 16 k-points, bands at 3 k-points, spin-polarised): 1.7 min on 16 vCPUs (Intel Xeon)."]}}